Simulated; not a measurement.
{"formula": "La3Cu3Zn8", "space_group": "Immm", "property": "relaxed structure and formation energy", "method": {"name": "r²SCAN", "program": "dft", "known_error": "On alloys and other crystals with few anions or none in our tests, it missed measured formation enthalpies by 0.05 eV per atom and volumes by 1.5% on average. Its competing phases and elements may have used any of our builds. Put on one zero, their energies agreed within 0.13 meV per atom in nine of ten, but about one magnetic run in fifty ended in another state."}, "notes": ["The hull is built from a list of measured and predicted phases of these elements, in the same method. Most of those were relaxed by a learned potential and then loosely by DFT, which in a few left the potential's cell as it was.", "In our tests the cohesive energies of 22 transition metals missed by 0.4 eV per atom on average, and a compound carries its elements' errors in proportion.", "The states at the Fermi level are averaged over about 0.1 eV.", "A label such as La1 counts that element's sites, in the structure's order.", "The formation energy is relative to double hcp La, fcc Cu and hcp Zn.", "Our list of phases has no other structure of this formula, so none was compared."], "structure": {"cell": {"a": 4.429, "b": 8.969, "c": 13.076}, "sites": [["La", "2a", 0, 0, 0], ["La", "4i", 0, 0, 0.301], ["Cu", "2d", 0.5, 0, 0.5], ["Cu", "4h", 0, 0.1947, 0.5], ["Zn", "8l", 0, 0.2903, 0.1227], ["Zn", "8l", 0, 0.3541, 0.3398]], "relaxed_in": "r²SCAN", "before_relaxation": {"source": "a calculated one from the Alexandria database", "space_group": "Immm", "cell": {"a": 4.495, "b": 9.025, "c": 13.13}, "sites": [["La", "2a", 0, 0, 0], ["La", "4i", 0, 0, 0.2996], ["Cu", "2d", 0.5, 0, 0.5], ["Cu", "4h", 0, 0.1903, 0.5], ["Zn", "8l", 0, 0.2908, 0.1251], ["Zn", "8l", 0, 0.3548, 0.3405]]}}, "values": {"formation_energy_eV_per_atom": -0.285, "energy_above_hull_meV_per_atom": 57, "cohesive_energy_eV_per_atom": 2.8, "band_gap_eV": 0.0, "states_at_fermi_level_per_eV_per_atom": 0.54, "unenhanced_sommerfeld_coefficient_mJ_per_K2_per_mol_of_atoms": 1.26, "density_g_per_cm3": 7.23, "volume_Å3_per_atom": 18.55, "magnetic_order": "none", "dimensions_of_bonding": 3, "is_polar": false, "nearest_neighbours_Å": {"Cu–Zn": 2.47, "La–Zn": 3.06}, "neighbours": {"La1": "12 Zn (4 at 3.06 and 8 at 3.32 Å), 4 Cu at 3.52 Å and 2 La at 3.94 Å", "La2": "12 Zn at 3.07 to 3.50 Å, 4 Cu (2 at 3.13 and 2 at 3.42 Å) and 1 La at 3.94 Å", "Cu1": "4 Zn at 2.47 Å, 4 Cu at 2.82 Å and 4 La at 3.42 Å", "Cu2": "6 Zn (2 at 2.54 and 4 at 2.74 Å), 2 Cu at 2.82 Å and 4 La (2 at 3.13 and 2 at 3.52 Å) [1 more Cu at 3.49 Å]", "Zn1": "3 Cu (1 at 2.47 and 2 at 2.74 Å), 4 Zn (2 at 2.61, 1 at 2.90 and 1 at 3.21 Å) and 4 La (1 at 3.06, 2 at 3.07 and 1 at 3.50 Å)", "Zn2": "1 Cu at 2.54 Å, 4 Zn (2 at 2.61, 1 at 2.62 and 1 at 2.90 Å) and 5 La (2 at 3.16, 1 at 3.22 and 2 at 3.32 Å)"}, "lowest_mixture_of_other_formulas": [{"formula": "LaCu2Zn3", "space_group": "P6/mmm", "share_of_atoms": 0.643, "formation_energy_eV_per_atom": -0.313, "structure_is_by_analogy": true}, {"formula": "LaZn2", "space_group": "Imma", "share_of_atoms": 0.268, "formation_energy_eV_per_atom": -0.4, "structure_is_from": "the Materials Project"}, {"formula": "LaZn4", "space_group": "Cmcm", "share_of_atoms": 0.089, "formation_energy_eV_per_atom": -0.372, "structure_is_from": "the Materials Project"}], "energy_above_that_mixture_meV_per_atom": 57}, "notes_on_the_results": {"notes": ["DFT reaches this structure both by itself and after a learned potential has taken the relaxation's first steps. No distortion of lower symmetry was looked for, except any that an order of spins or orbitals brings, so the crystal may be unstable against one.", "No lower state came from starting with parallel spins. The first, coarse run had moments, which died in the relaxation."]}, "run_times": {"relaxation_and_ground_state": ["The learned potential PET-MAD, first guess at the structure, which DFT may not use (14 atoms): 17 s on 4 vCPUs (AMD EPYC).", "r²SCAN single point, 3 runs (14 atoms): from 22 s (40 k-points, spin-polarised) to 31 s (45 k-points, spin-polarised) on 4 vCPUs, summing to 75 s.", "r²SCAN single point, 3 runs (14 atoms): from 10 s (135 k-points, spin-polarised, light settings) to 14 s (400 k-points) on 16 vCPUs (AMD EPYC), summing to 38 s.", "r²SCAN relaxation, 2 runs (14 atoms, 144 k-points, spin-polarised, 7 steps): 32 to 36 s each on 16 vCPUs (AMD EPYC).", "r²SCAN relaxation (14 atoms, 48 k-points, 4 steps): 32 s on 4 vCPUs (Intel Xeon).", "r²SCAN single point with band energies (14 atoms, 189 k-points, bands at 161 k-points): 18 s on 16 vCPUs (AMD EPYC).", "Together these used 41 vCPU-minutes."]}}